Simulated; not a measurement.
{"series": "Scattering at the faces of CaSi2 (space group R-3m), flat and bare", "what_changes": "the face", "about": "These values are gathered from the members' own records, and the series may have further members that aren't given here. A pair of members is compared in the methods that have both. The methods disagree on it if two put it in opposite orders, each by more than any stated margin, and it's otherwise too close to tell if one is within that margin. Signs are counted likewise. A percentage is null where the mean size is within the margin. Agreement between methods doesn't show that they're right.", "quantities": [{"quantity": "drift_lost", "methods_and_checks": ["Plane-wave PAW DFT in the DFT code gave the probabilities with which the face reflects each Bloch state at the Fermi level of a half-infinite crystal into each other one. Boltzmann's equation then gave what that costs a current along the face, with the crystal's own band velocities and one mean free path for all states. Nothing is fitted. Each face is flat, and was relaxed in r²SCAN in its smallest repeat. All methods share those structures. Faces and their endings were chosen by their geometry, and not by their energies. drift_lost is 0 for a face that keeps every electron's velocity along it, and 1 for a diffuse one, and it passes 1 where electrons are turned back. One minus it is the specularity that gives a thick film the same resistivity under Fuchs' boundary condition on this crystal's own Fermi surface. That isn't the one that the free-electron formula would fit, nor the share that keeps its wavevector. The added resistivity times the thickness is for one such face on a film that is much thicker than the mean free path, and doesn't depend on that path. Both are means over the current's directions in the face, unless one is named. A point defect's cross-section is the rise in drift_lost over the flat bare face's, times the area for each defect. The atoms are frozen. Left out are roughness on scales beyond the cell, any conduction by surface states or by a covering layer itself, collisions while an electron lingers at the face, and a thin film's own quantised bands. This method missed its lab check. The main method differed from 14 measured rises in resistivity of thin single-crystal films, of 6 elemental metals, by a factor of 1.8 on average (all too low), with a guessed roughness or cover and the other face diffuse. In the one magnet it was over fourfold too low. It differed from 12 measured effects of covering or roughening a face by a factor of 2.0 on average, and on differences between one metal's covers did hardly better than predicting none. Nearly all of those measurements are from one laboratory. No compound has a firm check. Earlier calculations of scattering at faces missed too. For adsorbates in eight small cells, a cutoff of 570 eV, a thicker slab and a denser self-consistent mesh each moved drift_lost by at most 1.5%, four times the summed k-points by at most 3% (but one bare face's by 7%), and a deeper and finer relaxation by at most 6%. Cells 1.5 times as wide moved it by at most 3% for four rough faces and by +13% for an oxidised one, and raised four lone adsorbates' cross-sections by 0 to 23%. A smearing of 0.2 eV can itself change a face's reflections. Quantum wave packets, in tight-binding models fitted to DFT, were run on wide unrelaxed films 4 to 10 nm thick, with a lifetime of 15 fs. Their rise over the bulk's resistivity was the following multiple of this model's for the same finite film: 1.07 to 1.4 for rough Cu(111) and Cu(100), 1.4 to 1.6 for rough Rh(111), 1.6 to 2.4 for rough Mo(100), 0.8 to 0.9 for flat Cu(111), 1.2 to 1.3 for flat Rh(111), and 1.6 to 1.9 for flat Mo(100). On flat Cu(100) they gave a rise of 2 to 4%, where this model gives under 0.5%."], "members": [{"member": "CaSi2(0001), ending in Si that lies 0.95 Å above the next layer, of Si", "note": "Its values are averaged over the thermal window at 300 K, and aren't the Fermi level's alone. With one lifetime in place of one path, its drift_lost in r²SCAN is 0.15.", "r²SCAN": 0.096, "PBEsol": 0.144, "LAK": 0.061}, {"member": "CaSi2(10-11), ending in Si that lies 1.02 Å above the next layer, of Si", "note": "Its values are averaged over the thermal window at 300 K, and aren't the Fermi level's alone. With one lifetime in place of one path, its drift_lost in r²SCAN is 0.47.", "r²SCAN": 0.361, "PBEsol": 0.405, "LAK": 0.329}], "agreement": {"margin": 0.02, "all methods": {"on_each_member's_sign": {"agree": 2, "disagree": 0}, "on_each_pair's_order": {"agree": 1, "disagree": 0}}, "PBEsol against r²SCAN": {"on_each_member's_sign": {"agree": 2, "disagree": 0}, "on_each_pair's_order": {"agree": 1, "disagree": 0}, "mean_difference": 0.046, "mean_absolute_difference_as_percent_of_the_mean_size": 20.1, "mean_absolute_difference_in_changes_between_members_as_percent_of_their_mean_size": 1.5}, "LAK against r²SCAN": {"on_each_member's_sign": {"agree": 2, "disagree": 0}, "on_each_pair's_order": {"agree": 1, "disagree": 0}, "mean_difference": -0.0335, "mean_absolute_difference_as_percent_of_the_mean_size": 14.7, "mean_absolute_difference_in_changes_between_members_as_percent_of_their_mean_size": 1.1}}}, {"quantity": "one face's added resistivity times the film's thickness, in µΩ cm nm", "methods_and_checks": ["Plane-wave PAW DFT in the DFT code gave the probabilities with which the face reflects each Bloch state at the Fermi level of a half-infinite crystal into each other one. Boltzmann's equation then gave what that costs a current along the face, with the crystal's own band velocities and one mean free path for all states. Nothing is fitted. Each face is flat, and was relaxed in r²SCAN in its smallest repeat. All methods share those structures. Faces and their endings were chosen by their geometry, and not by their energies. drift_lost is 0 for a face that keeps every electron's velocity along it, and 1 for a diffuse one, and it passes 1 where electrons are turned back. One minus it is the specularity that gives a thick film the same resistivity under Fuchs' boundary condition on this crystal's own Fermi surface. That isn't the one that the free-electron formula would fit, nor the share that keeps its wavevector. The added resistivity times the thickness is for one such face on a film that is much thicker than the mean free path, and doesn't depend on that path. Both are means over the current's directions in the face, unless one is named. A point defect's cross-section is the rise in drift_lost over the flat bare face's, times the area for each defect. The atoms are frozen. Left out are roughness on scales beyond the cell, any conduction by surface states or by a covering layer itself, collisions while an electron lingers at the face, and a thin film's own quantised bands. This method missed its lab check. The main method differed from 14 measured rises in resistivity of thin single-crystal films, of 6 elemental metals, by a factor of 1.8 on average (all too low), with a guessed roughness or cover and the other face diffuse. In the one magnet it was over fourfold too low. It differed from 12 measured effects of covering or roughening a face by a factor of 2.0 on average, and on differences between one metal's covers did hardly better than predicting none. Nearly all of those measurements are from one laboratory. No compound has a firm check. Earlier calculations of scattering at faces missed too. For adsorbates in eight small cells, a cutoff of 570 eV, a thicker slab and a denser self-consistent mesh each moved drift_lost by at most 1.5%, four times the summed k-points by at most 3% (but one bare face's by 7%), and a deeper and finer relaxation by at most 6%. Cells 1.5 times as wide moved it by at most 3% for four rough faces and by +13% for an oxidised one, and raised four lone adsorbates' cross-sections by 0 to 23%. A smearing of 0.2 eV can itself change a face's reflections. Quantum wave packets, in tight-binding models fitted to DFT, were run on wide unrelaxed films 4 to 10 nm thick, with a lifetime of 15 fs. Their rise over the bulk's resistivity was the following multiple of this model's for the same finite film: 1.07 to 1.4 for rough Cu(111) and Cu(100), 1.4 to 1.6 for rough Rh(111), 1.6 to 2.4 for rough Mo(100), 0.8 to 0.9 for flat Cu(111), 1.2 to 1.3 for flat Rh(111), and 1.6 to 1.9 for flat Mo(100). On flat Cu(100) they gave a rise of 2 to 4%, where this model gives under 0.5%."], "members": [{"member": "CaSi2(0001), ending in Si that lies 0.95 Å above the next layer, of Si", "note": "Its values are averaged over the thermal window at 300 K, and aren't the Fermi level's alone. With one lifetime in place of one path, its drift_lost in r²SCAN is 0.15.", "r²SCAN": 3.24, "PBEsol": 4.18, "LAK": 2.5}, {"member": "CaSi2(10-11), ending in Si that lies 1.02 Å above the next layer, of Si", "note": "Its values are averaged over the thermal window at 300 K, and aren't the Fermi level's alone. With one lifetime in place of one path, its drift_lost in r²SCAN is 0.47.", "r²SCAN": 35.05, "PBEsol": 32.38, "LAK": 37.81}], "agreement": {"margin": 0.3, "all methods": {"on_each_member's_sign": {"agree": 2, "disagree": 0}, "on_each_pair's_order": {"agree": 1, "disagree": 0}}, "PBEsol against r²SCAN": {"on_each_member's_sign": {"agree": 2, "disagree": 0}, "on_each_pair's_order": {"agree": 1, "disagree": 0}, "mean_difference": -0.865, "mean_absolute_difference_as_percent_of_the_mean_size": 9.4, "mean_absolute_difference_in_changes_between_members_as_percent_of_their_mean_size": 11.3}, "LAK against r²SCAN": {"on_each_member's_sign": {"agree": 2, "disagree": 0}, "on_each_pair's_order": {"agree": 1, "disagree": 0}, "mean_difference": 1.01, "mean_absolute_difference_as_percent_of_the_mean_size": 9.1, "mean_absolute_difference_in_changes_between_members_as_percent_of_their_mean_size": 11.0}}}]}